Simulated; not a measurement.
{"formula": "Na5Gd4Si4O16F", "space_group": "I-4", "property": "Raman spectrum", "method": {"name": "harmonic modes at Γ, from force constants by displacements in r²SCAN, and Born charges and Raman tensors by perturbation theory in PBEsol, with Placzek's formula for a powder's areas at 532 nm and 300 K, off resonance", "program": "The DFT code, with our own scripts for the modes, their symmetries and their areas", "known_error": "In our tests on 11 magnets with a gap, ten of them with a U, half of 62 measured Raman lines were met within 1.2%, and nine in ten within 3.8%."}, "notes": ["Strongest means of largest area. Widths aren't calculated, and a narrow line may stand taller.", "At third order the DFT code takes a magnet only in a GGA without a U, whose gap is usually far too narrow, and the response may then be several times too large. So the lines' areas, the permittivity and any longitudinal frequency are unsettled, and nothing that rests on them counts as a value.", "Only a few kinds of bond are examined in naming a mode's motion, so it may also stretch others.", "Scattering by magnons is left out.", "The remaining notes are on the crystal's structure and ground state.", "The gap in r²SCAN is typically 20 to 30% too narrow, by our tests.", "r²SCAN can choose the wrong magnetic order, or give one to a crystal that really has none."], "caution": "The crystal's structure or ground state is in some doubt; see the notes after the results.", "values": {"lines_allowed_by_symmetry": 65, "strongest_line_cm-1": null, "strongest_line_percent_of_area": null, "strongest_line_efficiency_1e-9_per_cm_per_sr": null, "total_efficiency_1e-9_per_cm_per_sr": null, "lines": [{"frequency_cm-1": 76, "symmetry": "B", "area_percent_of_strongest": null, "kinetic_energy_and_motion": "Na 60%, Gd 19%"}, {"frequency_cm-1": 81, "symmetry": "E", "area_percent_of_strongest": null, "kinetic_energy_and_motion": "Gd 65%, O 27%"}, {"frequency_cm-1": 97, "symmetry": "A", "area_percent_of_strongest": null, "kinetic_energy_and_motion": "Gd 54%, O 41%"}, {"frequency_cm-1": 100, "symmetry": "B", "area_percent_of_strongest": null, "kinetic_energy_and_motion": "Na 88%"}, {"frequency_cm-1": 106, "symmetry": "A", "area_percent_of_strongest": null, "kinetic_energy_and_motion": "Gd 81%"}, {"frequency_cm-1": 108, "symmetry": "B", "area_percent_of_strongest": null, "kinetic_energy_and_motion": "Gd 52%, Na 31%"}, {"frequency_cm-1": 113, "symmetry": "E", "area_percent_of_strongest": null, "kinetic_energy_and_motion": "Na 88%"}, {"frequency_cm-1": 117, "symmetry": "A", "area_percent_of_strongest": null, "kinetic_energy_and_motion": "O 51%, Gd 37%"}, {"frequency_cm-1": 125, "symmetry": "E", "area_percent_of_strongest": null, "kinetic_energy_and_motion": "Na 41%, Gd 40%"}, {"frequency_cm-1": 130, "symmetry": "B", "area_percent_of_strongest": null, "kinetic_energy_and_motion": "O 64%, F 25%; turns SiO₄ groups"}, {"frequency_cm-1": 147, "symmetry": "E", "area_percent_of_strongest": null, "kinetic_energy_and_motion": "Na 44%, O 27%, Gd 26%"}, {"frequency_cm-1": 148, "symmetry": "A", "area_percent_of_strongest": null, "kinetic_energy_and_motion": "Na 79%, O 16%"}, {"frequency_cm-1": 151, "symmetry": "B", "area_percent_of_strongest": null, "kinetic_energy_and_motion": "Na 46%, Gd 44%"}, {"frequency_cm-1": 155, "symmetry": "A", "area_percent_of_strongest": null, "kinetic_energy_and_motion": "Gd 63%, Na 21%"}, {"frequency_cm-1": 164, "symmetry": "E", "area_percent_of_strongest": null, "kinetic_energy_and_motion": "Na 54%, O 32%"}, {"frequency_cm-1": 169, "symmetry": "E", "area_percent_of_strongest": null, "kinetic_energy_and_motion": "Na 42%, O 33%, Gd 16%"}, {"frequency_cm-1": 170, "symmetry": "B", "area_percent_of_strongest": null, "kinetic_energy_and_motion": "O 44%, Na 37%"}, {"frequency_cm-1": 170, "symmetry": "A", "area_percent_of_strongest": null, "kinetic_energy_and_motion": "Na 68%, O 17%"}, {"frequency_cm-1": 176, "symmetry": "A", "area_percent_of_strongest": null, "kinetic_energy_and_motion": "O 68%, Gd 15%"}, {"frequency_cm-1": 188, "symmetry": "B", "area_percent_of_strongest": null, "kinetic_energy_and_motion": "O 67%, Gd 21%; stretches Gd–O"}, {"frequency_cm-1": 192, "symmetry": "E", "area_percent_of_strongest": null, "kinetic_energy_and_motion": "Na 60%, Gd 17%"}, {"frequency_cm-1": 204, "symmetry": "E", "area_percent_of_strongest": null, "kinetic_energy_and_motion": "O 41%, Gd 27%, Na 19%"}, {"frequency_cm-1": 211, "symmetry": "A", "area_percent_of_strongest": null, "kinetic_energy_and_motion": "Na 45%, O 37%, Si 15%"}, {"frequency_cm-1": 212, "symmetry": "B", "area_percent_of_strongest": null, "kinetic_energy_and_motion": "Na 70%, O 18%"}, {"frequency_cm-1": 217, "symmetry": "E", "area_percent_of_strongest": null, "kinetic_energy_and_motion": "O 55%, Na 24%, Si 15%"}, {"frequency_cm-1": 221, "symmetry": "B", "area_percent_of_strongest": null, "kinetic_energy_and_motion": "O 38%, Gd 35%, Na 23%"}, {"frequency_cm-1": 223, "symmetry": "A", "area_percent_of_strongest": null, "kinetic_energy_and_motion": "O 45%, Na 36%"}, {"frequency_cm-1": 226, "symmetry": "E", "area_percent_of_strongest": null, "kinetic_energy_and_motion": "O 58%, Gd 16%; shifts SiO₄ groups"}, {"frequency_cm-1": 227, "symmetry": "B", "area_percent_of_strongest": null, "kinetic_energy_and_motion": "O 45%, Gd 21%, Si 18%"}, {"frequency_cm-1": 237, "symmetry": "A", "area_percent_of_strongest": null, "kinetic_energy_and_motion": "O 75%, Si 18%"}, {"frequency_cm-1": 255, "symmetry": "A", "area_percent_of_strongest": null, "kinetic_energy_and_motion": "O 63%, Si 17%, Na 17%; shifts SiO₄ groups"}, {"frequency_cm-1": 256, "symmetry": "B", "area_percent_of_strongest": null, "kinetic_energy_and_motion": "F 52%, O 34%"}, {"frequency_cm-1": 267, "symmetry": "B", "area_percent_of_strongest": null, "kinetic_energy_and_motion": "O 84%; turns SiO₄ groups"}, {"frequency_cm-1": 271, "symmetry": "E", "area_percent_of_strongest": null, "kinetic_energy_and_motion": "O 74%; stretches Gd–O"}, {"frequency_cm-1": 295, "symmetry": "E", "area_percent_of_strongest": null, "kinetic_energy_and_motion": "O 88%; turns SiO₄ groups"}, {"frequency_cm-1": 301, "symmetry": "A", "area_percent_of_strongest": null, "kinetic_energy_and_motion": "O 79%; turns SiO₄ groups"}, {"frequency_cm-1": 308, "symmetry": "E", "area_percent_of_strongest": null, "kinetic_energy_and_motion": "F 65%, O 26%"}, {"frequency_cm-1": 313, "symmetry": "B", "area_percent_of_strongest": null, "kinetic_energy_and_motion": "O 68%, Si 29%; shifts SiO₄ groups"}, {"frequency_cm-1": 374, "symmetry": "B", "area_percent_of_strongest": null, "kinetic_energy_and_motion": "O 95%; bends SiO₄ groups"}, {"frequency_cm-1": 380, "symmetry": "A", "area_percent_of_strongest": null, "kinetic_energy_and_motion": "O 97%; bends SiO₄ groups"}, {"frequency_cm-1": 386, "symmetry": "E", "area_percent_of_strongest": null, "kinetic_energy_and_motion": "O 95%; bends SiO₄ groups"}, {"frequency_cm-1": 405, "symmetry": "B", "area_percent_of_strongest": null, "kinetic_energy_and_motion": "O 93%; bends SiO₄ groups"}, {"frequency_cm-1": 408, "symmetry": "A", "area_percent_of_strongest": null, "kinetic_energy_and_motion": "O 98%; bends SiO₄ groups"}, {"frequency_cm-1": 434, "symmetry": "E", "area_percent_of_strongest": null, "kinetic_energy_and_motion": "O 87%; bends SiO₄ groups"}, {"frequency_cm-1": 491, "symmetry": "B", "area_percent_of_strongest": null, "kinetic_energy_and_motion": "O 68%, Si 31%; bends SiO₄ groups"}, {"frequency_cm-1": 496, "symmetry": "A", "area_percent_of_strongest": null, "kinetic_energy_and_motion": "O 72%, Si 27%; bends SiO₄ groups"}, {"frequency_cm-1": 501, "symmetry": "E", "area_percent_of_strongest": null, "kinetic_energy_and_motion": "O 70%, Si 29%; bends SiO₄ groups"}, {"frequency_cm-1": 513, "symmetry": "A", "area_percent_of_strongest": null, "kinetic_energy_and_motion": "O 74%, Si 25%; bends SiO₄ groups"}, {"frequency_cm-1": 515, "symmetry": "B", "area_percent_of_strongest": null, "kinetic_energy_and_motion": "O 68%, Si 31%; bends SiO₄ groups"}, {"frequency_cm-1": 530, "symmetry": "E", "area_percent_of_strongest": null, "kinetic_energy_and_motion": "O 74%, Si 25%; bends SiO₄ groups"}, {"frequency_cm-1": 538, "symmetry": "A", "area_percent_of_strongest": null, "kinetic_energy_and_motion": "O 75%, Si 24%; bends SiO₄ groups"}, {"frequency_cm-1": 560, "symmetry": "E", "area_percent_of_strongest": null, "kinetic_energy_and_motion": "O 86%; bends SiO₄ groups"}, {"frequency_cm-1": 560, "symmetry": "B", "area_percent_of_strongest": null, "kinetic_energy_and_motion": "O 89%; bends SiO₄ groups"}, {"frequency_cm-1": 847, "symmetry": "A", "area_percent_of_strongest": null, "kinetic_energy_and_motion": "O 87%; stretches Si–O"}, {"frequency_cm-1": 850, "symmetry": "B", "area_percent_of_strongest": null, "kinetic_energy_and_motion": "O 91%; stretches Si–O"}, {"frequency_cm-1": 857, "symmetry": "E", "area_percent_of_strongest": null, "kinetic_energy_and_motion": "O 91%; stretches Si–O"}, {"frequency_cm-1": 894, "symmetry": "E", "area_percent_of_strongest": null, "kinetic_energy_and_motion": "O 64%, Si 35%; stretches Si–O antisymmetrically"}, {"frequency_cm-1": 900, "symmetry": "A", "area_percent_of_strongest": null, "kinetic_energy_and_motion": "O 67%, Si 33%; stretches Si–O antisymmetrically"}, {"frequency_cm-1": 902, "symmetry": "B", "area_percent_of_strongest": null, "kinetic_energy_and_motion": "O 58%, Si 41%; stretches Si–O antisymmetrically"}, {"frequency_cm-1": 918, "symmetry": "A", "area_percent_of_strongest": null, "kinetic_energy_and_motion": "O 57%, Si 43%; stretches Si–O antisymmetrically"}, {"frequency_cm-1": 924, "symmetry": "E", "area_percent_of_strongest": null, "kinetic_energy_and_motion": "O 57%, Si 43%; stretches Si–O antisymmetrically"}, {"frequency_cm-1": 924, "symmetry": "B", "area_percent_of_strongest": null, "kinetic_energy_and_motion": "O 57%, Si 42%; stretches Si–O antisymmetrically"}, {"frequency_cm-1": 956, "symmetry": "E", "area_percent_of_strongest": null, "kinetic_energy_and_motion": "O 59%, Si 41%; stretches Si–O antisymmetrically"}, {"frequency_cm-1": 965, "symmetry": "B", "area_percent_of_strongest": null, "kinetic_energy_and_motion": "O 61%, Si 38%; stretches Si–O antisymmetrically"}, {"frequency_cm-1": 967, "symmetry": "A", "area_percent_of_strongest": null, "kinetic_energy_and_motion": "O 58%, Si 42%; stretches Si–O antisymmetrically"}], "optical_modes_by_where_symmetry_allows_them": {"Raman": "21A", "Raman and infrared": "22B + 22E"}, "mean_electronic_permittivity_in_PBEsol": null}, "structure": {"cell": {"a": 11.689, "c": 5.439}, "sites": [["Na", "2a", 0, 0, 0], ["Na", "8g", 0.0889, 0.3943, 0.4875], ["Gd", "8g", 0.1159, 0.8169, 0.4768], ["Si", "8g", 0.1031, 0.2474, 0.9893], ["O", "8g", 0.0345, 0.2101, 0.7413], ["O", "8g", 0.0482, 0.1851, 0.2287], ["O", "8g", 0.1079, 0.386, 0.0217], ["O", "8g", 0.2032, 0.7658, 0.062], ["F", "2b", 0, 0, 0.5]], "relaxed_in": "r²SCAN", "starting_structure": "a calculated one from the Materials Project"}, "ground_state": {"method": "r²SCAN", "program": "dft", "energy_above_hull_meV_per_atom": 0, "magnetic_order": "antiferromagnetic", "kind_of_order_is_decided_in_this_method": false}, "notes_on_the_results": {"notes": ["By the unsettled areas, the line of largest area, at 847 cm⁻¹ and of symmetry A, has an efficiency of 35.0 × 10⁻⁹ per cm and steradian, and 18% of the area of all the transverse lines. Together, they have 194 × 10⁻⁹ per cm and steradian.", "In the vibration at 847 cm⁻¹, with the largest move of an atom taken as 0.1 Å, the first-order changes of length include +0.01 to +0.13 Å for Si–O (1.62 to 1.64 Å long), −0.04 to 0.00 Å for Gd–O (2.29 to 2.55 Å long, and changing most at 2.35) and −0.10 to 0.00 Å for Na–O (2.37 to 2.64 Å long, and changing most at 2.38).", "For the three strongest lines by the unsettled areas, the sites with at least 15% of the kinetic energy are: O4 (50%), O2 (16%) and O3 (15%) in the A line at 847 cm⁻¹; O4 (48%) and O1 (28%) in the E line at 295 cm⁻¹; O2 (33%), O1 (27%) and O3 (23%) in the E line at 386 cm⁻¹. An element's sites are numbered in the structure's order.", "Polar modes are given at their transverse frequencies, with only the Raman area that is scattered within about 15 cm⁻¹ of those. Their longitudinal and oblique waves scatter at other frequencies, up to 1025 cm⁻¹, and are left out of the lines, the total and the shares.", "A separate calculation of its harmonic spectrum, by frozen waves, found no imaginary mode at its own wavevectors.", "The remaining notes are on the crystal's structure and ground state.", "The magnetic order is undecided, since the lowest states are too close to rank with confidence."]}, "run_times": {"this_property": ["r²SCAN finite-difference Γ-point phonons with their ground state (30 atoms, 24 k-points, spin-polarised): 18 min on 16 vCPUs (AMD EPYC).", "PBEsol single point, 3 runs (30 atoms, 24 k-points, spin-polarised): 24 to 35 s each on 4 vCPUs (Intel Xeon), summing to 89 s.", "PBEsol single point (30 atoms, 160 k-points, spin-polarised): 75 s on 16 vCPUs (Intel Xeon).", "PBEsol DFPT Raman tensors and χ⁽²⁾ with their ground state (30 atoms, 3×3×3 k-mesh, 4×4×4 k-mesh for the field's response in a reduced basis, spin-polarised): 53 min on 16 vCPUs (Intel Xeon).", "PBEsol DFPT permittivity and Born charges with their ground state (30 atoms, 24 k-points, further k-points of its own for the field's response, spin-polarised): 2.9 min on 16 vCPUs (Intel Xeon).", "PBEsol single point with band energies, 3 runs (30 atoms, 160 k-points, spin-polarised): from 66 s (bands at 15 k-points) to 98 s (bands at 64 k-points) on 16 vCPUs (Intel Xeon), summing to 4.3 min.", "Together these used 21 vCPU-hours."]}}